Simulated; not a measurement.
{"film": "amorphous InGaZnO₄ of low density (5.53 g/cm³)", "defect": "an oxygen vacancy", "method": "Plane-wave PAW DFT in VASP 6.6.1, with the potentials In_d, Ga_d_GW, Zn, O and H, at 450 eV, in a periodic amorphous cell of about 72 metal atoms, made self-consistent at the one k-point (¼, ¼, ¼). Each run begins with a rough one in PBEsol, which in a charged cell gives a BRMIX warning, as it starts from neutral atoms. Every run is a single point at a structure that r²SCAN relaxed in our DFT code, in a cell that a learned potential had quenched. A defect's structure is a minimum from a search about one site. It needn't be the lowest there, nor its charge the stable one. The cell has one defect for about 100 O, and a uniform background cancels any charge. Its O are matched to the perfect film's by the least movement, which also names any vacant site, and a distance from the defect is from the nearest of that site and its H. r²SCAN and LAK are meta-GGAs, and HSE06 is a screened hybrid. A hyperfine coupling, as ESR or ENDOR sees it, is between the cell's one unpaired electron and a nucleus, with the atoms at rest, scalar relativity and no spin–orbit coupling. It has an isotropic (Fermi contact) part and a dipolar one, and its principal values include both. The core's polarisation is included for O, and left out for the metals. The nuclear g-factors are 5.586 for ¹H, −0.758 for ¹⁷O, 1.231 for ¹¹⁵In, 1.344 for ⁶⁹Ga and 0.350 for ⁶⁷Zn, from PySCF's table. An atom's spin is that within its own sphere, so the atoms' spins add up to less than one, and H's small sphere holds only about 37% of a neutral H atom's. The spread is the share of the atoms over which the spin lies, by the participation ratio of their spins' sizes. The pattern's standard deviation is that in field of all the ESR lines together, resolved splittings included, from the couplings of all the cell's In, Ga and H, taken as those isotopes, over all directions, at a g of 2 and in a much greater field. It isn't one line's width, and where one nucleus gives most of it, ESR may see separate lines. In, Ga and Zn count as bonded to O within 2.65, 2.35 and 2.5 Å, and to H within 2.45, 2.2 and 2.25, and H to O within 1.3.", "film's_making": "The film is modelled by 8 cubic, periodic and stoichiometric cells of 168 atoms, with no surface and no hydrogen of their own. A learned potential cooled each from a melt, at 10 K/ps from 1,900 to 700 K, in a swollen box that it then released, which left it less dense, with wider voids. r²SCAN relaxed the cells to zero pressure, though a cube keeps a shear stress of about 1 GPa, and aged them: it put a vacancy (neutral, and +2) or a proton at each O, or a hydride beside each metal atom, relaxed, undid that and relaxed again, and kept any form that was over 0.04 eV lower with no O–O or metal–metal bond. A wider search can still find lower ones. A sputtered or ALD film isn't made so, and its structure may differ.", "known_errors": "Such a form is almost never the stable one, and many sites have none. Of about 2,100, 99% lay over the mean of the two neighbouring charges in HSE06, and a neutral H atom by 1.7 to 3.2 eV. In eight small radicals in r²SCAN, each element's largest principal values were on average within 3% of those of PySCF with all electrons. In another, whose spin lies in a p orbital of O, r²SCAN's isotropic part there was 50% too large, and HSE06's 4%. At a Zn with spin in its d shell, the core's term that is left out can exceed the isotropic coupling. In six defects' cells in r²SCAN, four k-points moved the largest isotropic coupling by at most 3%, though in three the gap closed, so a larger cell, which wasn't tried, might not hold the electron so. LAK's and HSE06's values are at r²SCAN's structure, and would differ at their own. No second code has repeated a film.", "lab_check": "Against the largest principal values at ten nuclei, of interstitial Zn in ZnSe, H in CaF₂, muonium in MgO and the radicals ZnH, GaO and InO, HSE06's median miss was 5%, with eight within 30%, which passes our bars of 15% and three quarters. r²SCAN's was 5%, and LAK's 6%. But the only Ga and In among them, in GaO and InO, were 46 and 68% too small in HSE06, 30 and 44% in r²SCAN, and 10 and 12% in LAK. We found no measured coupling of a vacancy, or in a film.", "series": "Hyperfine couplings: oxygen vacancies in amorphous InGaZnO₄ of low density (5.53 g/cm³)", "cell": {"name": "cell 3, site 93", "atoms_with_no_defect": "In24 Ga24 Zn24 O96", "side_Å": 13.13, "film's_density_g/cm³": 5.53}, "charge": "+1", "metals_about_the_vacant_site_in_the_perfect_film": "In3", "atoms_within_4_Å_of_the_defect_or_described_below,_by_their_numbers_in_this_cell,_xyz_in_Å": "the vacant site: 0.00 0.00 0.00; In 8: -1.48 -1.20 -0.86; In 21: -0.85 1.76 1.20; In 7: 1.81 1.56 -0.43; O 138: -2.39 0.65 0.15; O 112: -0.05 2.63 -0.67; O 155: 1.27 2.00 1.61; O 154: 1.60 -2.20 -1.39; O 149: -0.61 -0.99 -3.03; O 120: 2.14 0.82 -2.34; O 135: -1.16 0.81 2.97; O 162: 3.29 -0.14 -0.07; O 81: -1.36 -3.23 0.28; Ga 42: 2.95 -2.00 -0.13; O 104: 2.16 -2.50 1.44; Zn 62: -0.50 -0.83 3.53; In 12: 1.60 -1.16 -3.22; Zn 58: -0.99 2.83 -2.35; In 20: 0.33 -3.51 1.52; O 128: -2.40 1.41 -2.67; In 5: -1.30 -5.22 -0.73", "about_this_form": ["The perfect film here is a lower form of the cell, to which the search for this defect led."], "electrons": "one more than O²⁻, OH⁻, H⁻ and H₂ need", "spin's_spread": {"r²SCAN": 0.043, "LAK": 0.039, "HSE06": 0.032}, "atom_with_the_most_spin_in_its_sphere": {"r²SCAN": "In 8", "LAK": "In 8", "HSE06": "In 8"}, "nuclei,_which_are_any_H_and_the_atoms_with_the_most_spin_or_contact_density": [{"nucleus": "¹¹⁵In of atom 8", "neighbours": "O at 2.05, 2.30, 2.33 and 2.35 Å; nearest metal In at 3.22 Å", "from_the_defect_Å": 2.09, "in_the_perfect_film": "O at 2.04, 2.05, 2.18, 2.30 and 2.34 Å; nearest metal Ga at 3.10 Å", "moved_from_there_Å": 0.72, "spin_in_s,_p_and_d": {"r²SCAN": "0.159 0.059 -0.004", "LAK": "0.171 0.063 -0.007", "HSE06": "0.189 0.057 -0.001"}, "isotropic_coupling_MHz": {"r²SCAN": 5000, "LAK": 5090, "HSE06": 5470}, "principal_values_MHz": {"r²SCAN": [4939, 4943, 5117], "LAK": [5023, 5028, 5218], "HSE06": [5405, 5410, 5595]}}, {"nucleus": "¹⁷O of atom 138", "neighbours_(and_how_many_O_each_metal_has)": "Zn at 2.04 Å (4 O), In at 2.17 Å (5 O), In at 2.22 Å (5 O), In at 2.30 Å (4 O)", "from_the_defect_Å": 2.48, "in_the_perfect_film": "Zn at 1.95 Å (4 O), In at 2.14 Å (5 O), In at 2.18 Å (5 O), In at 2.22 Å (6 O)", "moved_from_there_Å": 0.34, "spin_in_s,_p_and_d": {"r²SCAN": "0.011 0.061 0.000", "LAK": "0.011 0.068 0.000", "HSE06": "0.012 0.061 0.000"}, "isotropic_coupling_MHz": {"r²SCAN": -96, "LAK": -99, "HSE06": -105}, "principal_values_MHz": {"r²SCAN": [-84, -84, -119], "LAK": [-87, -88, -123], "HSE06": [-93, -93, -131]}}, {"nucleus": "¹⁷O of atom 81", "neighbours_(and_how_many_O_each_metal_has)": "In at 2.11 Å (5 O), In at 2.23 Å (6 O), In at 2.25 Å (6 O), In at 2.33 Å (4 O)", "from_the_defect_Å": 3.52, "in_the_perfect_film": "In at 2.04 Å (5 O), In at 2.10 Å (6 O), In at 2.12 Å (6 O)", "moved_from_there_Å": 0.34, "spin_in_s,_p_and_d": {"r²SCAN": "0.007 0.036 0.000", "LAK": "0.007 0.042 0.000", "HSE06": "0.008 0.037 0.000"}, "isotropic_coupling_MHz": {"r²SCAN": -64.2, "LAK": -65.0, "HSE06": -69.0}, "principal_values_MHz": {"r²SCAN": [-57.2, -57.2, -78.3], "LAK": [-57.4, -57.8, -79.7], "HSE06": [-61.4, -61.6, -84.2]}}, {"nucleus": "¹¹⁵In of atom 7", "neighbours": "O at 2.07, 2.07, 2.15, 2.16 and 2.29 Å; nearest metal Ga at 2.91 Å", "from_the_defect_Å": 2.43, "in_the_perfect_film": "O at 2.11, 2.15, 2.17, 2.19, 2.22 and 2.30 Å; nearest metal In at 2.94 Å", "moved_from_there_Å": 0.28, "spin_in_s,_p_and_d": {"r²SCAN": "0.004 0.002 0.002", "LAK": "0.004 0.001 0.002", "HSE06": "0.004 0.002 0.002"}, "isotropic_coupling_MHz": {"r²SCAN": 131, "LAK": 102, "HSE06": 119}, "principal_values_MHz": {"r²SCAN": [126, 128, 139], "LAK": [98, 99, 111], "HSE06": [114, 115, 128]}}, {"nucleus": "¹¹⁵In of atom 5", "neighbours": "O at 2.11, 2.12, 2.14, 2.23, 2.29 and 2.32 Å; nearest metal Ga at 3.07 Å", "from_the_defect_Å": 5.43, "in_the_perfect_film": "O at 2.10, 2.10, 2.13, 2.16, 2.32 and 2.34 Å; nearest metal Ga at 3.11 Å", "moved_from_there_Å": 0.07, "spin_in_s,_p_and_d": {"r²SCAN": "0.004 0.001 0.001", "LAK": "0.004 0.001 0.001", "HSE06": "0.004 0.001 0.001"}, "isotropic_coupling_MHz": {"r²SCAN": 126, "LAK": 102, "HSE06": 115}, "principal_values_MHz": {"r²SCAN": [124, 124, 129], "LAK": [100, 101, 106], "HSE06": [113, 113, 118]}}, {"nucleus": "¹¹⁵In of atom 21", "neighbours": "O at 2.03, 2.09, 2.17, 2.18 and 2.21 Å; nearest metal In at 3.12 Å", "from_the_defect_Å": 2.29, "in_the_perfect_film": "O at 2.05, 2.13, 2.19, 2.21, 2.22 and 2.29 Å; nearest metal In at 2.94 Å", "moved_from_there_Å": 0.12, "spin_in_s,_p_and_d": {"r²SCAN": "0.005 0.000 0.001", "LAK": "0.004 -0.001 0.001", "HSE06": "0.005 0.001 0.001"}, "isotropic_coupling_MHz": {"r²SCAN": 142, "LAK": 109, "HSE06": 145}, "principal_values_MHz": {"r²SCAN": [139, 140, 148], "LAK": [105, 107, 114], "HSE06": [141, 142, 151]}}], "ESR_pattern's_standard_deviation_mT": {"whole": {"r²SCAN": 514.1, "LAK": 522.9, "HSE06": 562.1}, "without_the_nucleus_that_adds_most": {"r²SCAN": 31.7, "LAK": 24.6, "HSE06": 28.3}}, "run_times": ["r²SCAN single point with spin, and hyperfine couplings, in VASP (167 atoms): 3,715 s on 16 vCPUs (AMD EPYC).", "LAK single point with spin, and hyperfine couplings, in VASP (167 atoms): 1,874 s on 16 vCPUs (Intel Xeon).", "HSE06 single point with spin, and hyperfine couplings, in VASP (167 atoms): 4,528 s on 32 vCPUs (AMD EPYC)."]}